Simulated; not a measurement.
{"formula": "KHgPuS3", "space_group": "Cmcm", "property": "refractive index and optical absorption", "method": {"name": "r²SCAN+rVV10 by independent particles, moved to HSE06's gap, without excitons, local fields, phonons or spin–orbit coupling", "program": "dft", "known_error": "We have no test on magnets, and in our tests on 54 other crystals with direct gaps over 1.2 eV, it missed the refractive index measured below the gap by 3% on average."}, "notes": ["Spin–orbit coupling, which is left out, splits a partly filled f shell, and may change the gap and this spectrum markedly.", "The onsets share the error of HSE06's gap. We have no test on such magnets, and in our tests on four magnetic dioxides of actinides HSE06 missed the measured gap by 0.3 eV on average.", "Coordinates of k are in the reciprocal axes of the conventional cell.", "The remaining notes are on the crystal's structure and ground state.", "A partly filled 5f shell has several states in r²SCAN, and a calculation can end in one that is up to 0.1 eV per atom above the lowest, with another gap and another ranking of the magnetic orders.", "r²SCAN puts the filled 5f levels of plutonium too high and the empty ones too low, so the real gap may be much wider than r²SCAN's.", "r²SCAN+rVV10 can choose the wrong magnetic order, or give one to a crystal that really has none."], "caution": "Some of these results are doubtful; see the notes after them.", "structure": {"cell": {"a": 4.163, "b": 13.979, "c": 10.799}, "sites": [["K", "4c", 0, 0.2608, 0.25], ["Hg", "4c", 0, 0.551, 0.25], ["Pu", "4a", 0, 0, 0], ["S", "4c", 0, 0.9324, 0.25], ["S", "8f", 0, 0.3685, 0.5472]], "relaxed_in": "r²SCAN+rVV10", "starting_structure": "a calculated one from the Alexandria database"}, "values": {"refractive_index_at_long_wavelengths": 2.34, "electronic_permittivity": 5.5, "refractive_index_at_589_nm": 2.62, "refractive_index_at_589_nm_by_polarisation": {"along a": 2.76, "along b": 2.34, "along c": 2.75}, "birefringence_at_long_wavelengths": 0.228, "birefringence_at_589_nm": 0.418, "abbe_number": null, "onset_of_direct_absorption_at_1_per_μm_eV": 2.07, "onset_above_band_gap_eV": 0.15, "onset_of_direct_absorption_at_10_per_μm_eV": 2.46, "direct_absorption_at_589_nm_per_μm": 1.5, "efficiency_of_an_ideal_solar_cell_0.5_μm_thick_by_direct_absorption_percent": 20.6}, "ground_state": {"method": "r²SCAN+rVV10", "program": "dft", "energy_above_hull_meV_per_atom": 39, "magnetic_order": "ferromagnetic", "kind_of_order_is_decided_in_this_method": false}, "notes_on_the_results": {"notes": ["Every transition is moved up by 1.17 eV, which makes the least direct gap 1.92 eV, as in HSE06. That is also its band gap.", "The transition across r²SCAN+rVV10's least direct gap, at the zone-boundary point k = (0.5, 0.5, 0), is forbidden or nearly so: its Kane energy 2|p|²/m is under 0.01 eV. No transition at that point up to 3.0 eV higher has a mean Kane energy of 1 eV.", "Some polarisation reaches 1 per μm at 1.96 eV, and at 2.30 eV all of them do, a spread of 0.34 eV. By axis, it is first reached at 2.12 eV along a, 2.30 eV along b and 1.96 eV along c.", "Up to 9 eV, the mean ε₂, smoothed by 0.1 eV, has peaks of 2.1 at 2.5 eV and 8.0 at 6.4 eV.", "Light of 589 nm lies above the direct gap, so the index there is the real part of a complex one, which we haven't tested and which can change fast with the wavelength. The mean index doesn't rise from 656 nm to 486, where it is 2.53 and 2.30, so it has no Abbe number.", "Sunlight (AM1.5G) offers 16.5 mA/cm² above the band gap of 1.92 eV, of which a film 500 nm thick on a mirror, with no reflection at its front, absorbs 13.9. With only the radiative loss of a perfect absorber with that gap, a film's efficiency would be 20.6%. That is as uncertain as the absorption near the edge.", "The shift exceeds the gap that it corrects, so the strength of the absorption near the edge is uncertain. Where that absorption is strong, the index is uncertain too, even at long wavelengths. In a magnet one shift for all transitions is crude, and those within an ion's own shell, which colour many such crystals, are missing. With Pu, spin–orbit coupling could lower the edge by anything from almost nothing to about 1.2 eV, and no value from this spectrum is corrected for that. If p, d or f levels of Hg and Pu form a band edge, spin–orbit coupling mixes them, which can brighten a weak or forbidden transition, though not one that parity forbids, and can shrink the spread between polarisations. r²SCAN+rVV10 misplaces the f levels of Pu, so the transitions from or to them are unreliable.", "The remaining notes are on the crystal's structure and ground state.", "The ground state's moments on plutonium are the spins alone, without the orbital moments that spin–orbit coupling brings. The real moments on plutonium, and their order, may be quite different, or they may vanish.", "The magnetic order is undecided, since the lowest states are too close to rank with confidence."]}, "run_times": {"this_property": ["HSE06 single point with band energies, 2 runs (12 atoms, 24 k-points, bands at 5 k-points, spin-polarised): 4.1 min each on 16 vCPUs (Intel Xeon).", "PBEsol+U single point, 2 runs (12 atoms, 12 k-points, spin-polarised): 14 to 24 s each on 4 vCPUs (Intel Xeon).", "PBEsol+U search for the lowest filling of the orbitals (12 atoms, 12 k-points, spin-polarised, light settings): 90 s on 4 vCPUs (Intel Xeon).", "r²SCAN+rVV10 single point with independent-particle optics, 2 runs (12 atoms, 144 k-points, spin-polarised): 49 s (1 k-point for the optics, 43 empty bands) and 6.4 min (81 empty bands, k·p interpolation between the k-points) on 16 vCPUs (Intel Xeon).", "Together these used 4.3 vCPU-hours."]}}